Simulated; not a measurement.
{"formula": "Ga4SnSe7", "space_group": "Pc", "property": "relaxed structure and ground state", "method": {"name": "PBE", "program": "VASP 6.6.1", "in_general": "The crystal is relaxed with density functional theory in VASP, a plane-wave PAW code, using PBE, a GGA functional, with spin. DFT starts from a learned potential's guess (PET-MAD or PET-OMat) where that lies near the starting structure, and from the starting structure too where the guess goes far. A few collinear magnetic orders are tried wherever a moment survives, and the relaxation keeps the starting symmetry unless such an order lowers it. All this is at 0 K, for perfectly ordered crystals, without zero-point energy, spin–orbit coupling, a Hubbard U or long-range dispersion forces. VASP gives the energies, forces and stresses, and our own optimiser moves the atoms and the cell, with the stress corrected for the finite cutoff."}, "structure": {"cell": {"a": 7.733, "b": 6.841, "c": 13.343, "beta": 106.29}, "sites": [["Ga", "2a", 0, 0.0567, 0], ["Ga", "2a", 0.2473, 0.4278, 0.5037], ["Ga", "2a", 0.3665, 0.2436, 0.2381], ["Ga", "2a", 0.4993, 0.0678, 0.0008], ["Sn", "2a", 0.8383, 0.3501, 0.1915], ["Se", "2a", 0.089, 0.0527, 0.1918], ["Se", "2a", 0.2103, 0.2401, 0.9221], ["Se", "2a", 0.3772, 0.4223, 0.6889], ["Se", "2a", 0.4817, 0.2687, 0.4329], ["Se", "2a", 0.5996, 0.0429, 0.1925], ["Se", "2a", 0.7298, 0.2613, 0.9562], ["Se", "2a", 0.9543, 0.2756, 0.4337]], "relaxed_in": "PBE", "starting_structure": "a measured one from the Crystallography Open Database", "before_relaxation": {"space_group": "Pc", "cell": {"a": 7.577, "b": 6.666, "c": 13.023, "beta": 106.68}, "sites": [["Ga", "2a", 0, 0.0616, 0], ["Ga", "2a", 0.2491, 0.4235, 0.5075], ["Ga", "2a", 0.3723, 0.2482, 0.2421], ["Ga", "2a", 0.5039, 0.0732, 0.0023], ["Sn", "2a", 0.8464, 0.3718, 0.1912], ["Se", "2a", 0.09, 0.0601, 0.1941], ["Se", "2a", 0.2121, 0.2449, 0.9241], ["Se", "2a", 0.3688, 0.412, 0.6948], ["Se", "2a", 0.4854, 0.2689, 0.439], ["Se", "2a", 0.6092, 0.056, 0.1958], ["Se", "2a", 0.7288, 0.2666, 0.9505], ["Se", "2a", 0.9546, 0.2755, 0.4351]]}}, "values": {"volume_Å3_per_atom": 28.23, "density_g_per_cm3": 4.66, "formation_energy_eV_per_atom": -0.576, "band_gap_eV": 1.55, "least_direct_gap_eV": 1.59, "magnetic_order": "none"}, "measured": ["Measured at an unlisted temperature: a = 7.577 Å, b = 6.666 Å, c = 13.023 Å and β = 106.68° (Luo et al., Chemistry of Materials, 2014; COD 4001921). The relaxed volume is 7.5% larger. In the measured cell, the relaxed fractional coordinates put every atom within 0.16 Å of its measured place."], "notes_on_the_results": {"notes": ["Relaxed Ga₄SnSe₇: space group Pc, 24 atoms in the primitive cell, 28.23 Å³ per atom, 4.66 g/cm³", "Neighbours: Ga1, Ga2, Ga3 and Ga4 have 4 Se at 2.39 to 2.51 Å [GaSe₄ tetrahedron, angles 101 to 123°]. Sn has 4 Se at 2.80 to 3.14 Å [SnSe₄, all to one side, with angles of 81 to 159°]. Se1, Se5 and Se6 have 2 Ga at 2.42 to 2.47 Å (100 to 105° apart) and 1 Sn at 2.80 to 3.07 Å. Se2 and Se4 have 3 Ga at 2.46 to 2.51 Å. Se3 has 2 Ga at 2.39 Å (103° apart). Se7 has 2 Ga at 2.43 Å (104° apart) and 1 Sn at 3.14 Å. The shortest Ga–Sn distance is 3.65 Å and Ga–Ga 3.75 Å.", "Formation energy: −0.576 eV per atom, from α-Ga (space group Cmce), grey Sn (space group Fd-3m) and trigonal Se (space group P3_121).", "Magnetism: no moments survive from a start with parallel spins.", "Band gap (PBE): 1.55 eV, indirect, from a point near k = (0.37, 0, −0.19) to Γ. The least direct gap is 1.59 eV, at Γ. Here k is in the reciprocal axes of the conventional cell."]}, "run_times": {"this_calculation": ["The learned potential PET-MAD, first guess at the structure, which DFT may not use (24 atoms): 11 s on 4 vCPUs (AMD EPYC).", "VASP, PBE single point, 2 runs (24 atoms): 95 s (12 k-points, spin-polarised, light settings) and 2.5 min (36 k-points) on 32 vCPUs (AMD EPYC).", "The learned potential PET-OMat, finite-difference Hessian to precondition DFT's relaxation (24 atoms): 10 s on 4 vCPUs (AMD EPYC).", "VASP, PBE relaxation (24 atoms, 12 k-points, 5 steps): 5.1 min on 32 vCPUs (AMD EPYC).", "VASP, PBE single point with band energies (24 atoms, 18 k-points, bands at 87 k-points): 6.2 min on 32 vCPUs (AMD EPYC).", "Together these used 8.2 vCPU-hours."]}}